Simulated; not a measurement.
{"formula": "NiSnSe", "space_group": "Pca2_1", "property": "relaxed structure and formation energy", "method": {"name": "r²SCAN", "program": "dft", "known_error": "On compounds other than oxides and halides in our tests, it missed measured formation enthalpies by 0.06 eV per atom and volumes by 1.6% on average. Its competing phases and elements may have used any of our builds. Put on one zero, their energies agreed within 0.13 meV per atom in nine of ten, but about one magnetic run in fifty ended in another state."}, "notes": ["A learned potential took the relaxation's first steps, and DFT finished it. No distortion of lower symmetry was looked for, except any that an order of spins or orbitals brings, so the crystal may be unstable against one.", "The values with spin–orbit coupling rest on a further run, with no atom moved. All the others leave it out.", "The hull is built from a list of measured and predicted phases of these elements, in the same method. Most of those were relaxed by a learned potential and then loosely by DFT, which in a few left the potential's cell as it was.", "In our tests the cohesive energies of 22 transition metals missed by 0.4 eV per atom on average, and a compound carries its elements' errors in proportion.", "The states at the Fermi level are averaged over about 0.1 eV.", "The formation energy is relative to ferromagnetic fcc Ni, grey Sn and trigonal Se."], "structure": {"cell": {"a": 6.073, "b": 6.055, "c": 6.054}, "sites": [["Ni", "4a", 0.011, 0.2317, 0], ["Sn", "4a", 0.1284, 0.6255, 0.1242], ["Se", "4a", 0.1285, 0.1235, 0.3671]], "relaxed_in": "r²SCAN", "before_relaxation": {"source": "a calculated one from the Alexandria database", "space_group": "Pca2_1", "cell": {"a": 6.121, "b": 6.086, "c": 6.112}, "sites": [["Ni", "4a", 0.0134, 0.2291, 0], ["Sn", "4a", 0.1305, 0.6262, 0.1255], ["Se", "4a", 0.129, 0.1231, 0.3649]]}}, "values": {"formation_energy_eV_per_atom": -0.348, "energy_above_hull_meV_per_atom": 15, "cohesive_energy_eV_per_atom": 3.83, "band_gap_eV": 0.0, "states_at_fermi_level_per_eV_per_atom": 0.12, "unenhanced_sommerfeld_coefficient_mJ_per_K2_per_mol_of_atoms": 0.29, "density_g_per_cm3": 7.65, "volume_Å3_per_atom": 18.55, "magnetic_order": "none", "formation_energy_with_spin_orbit_eV_per_atom": -0.346, "band_gap_with_spin_orbit_eV": 0.0, "states_at_fermi_level_with_spin_orbit_per_eV_per_atom": 0.12, "dimensions_of_bonding": 3, "is_polar": true, "nearest_neighbours_Å": {"Ni–Se": 2.42, "Ni–Sn": 2.58}, "neighbours": {"Ni": "3 Se (2 at 2.42 and 1 at 2.45 Å) and 3 Sn (1 at 2.58, 1 at 2.59 and 1 at 2.60 Å)", "Sn": "3 Ni (1 at 2.58, 1 at 2.59 and 1 at 2.60 Å) and 1 Se at 2.68 Å [2 more Se at 3.35 to 3.38 Å]", "Se": "3 Ni (2 at 2.42 and 1 at 2.45 Å) and 1 Sn at 2.68 Å"}, "shortest_distances_of_other_pairs_Å": {"Sn–Sn": 3.37}, "lowest_mixture_of_other_formulas": [{"formula": "SnSe", "space_group": "Pnma", "share_of_atoms": 0.452, "formation_energy_eV_per_atom": -0.455, "structure_is_from": "the Materials Project"}, {"formula": "Ni5SnSe2", "space_group": "I4/mmm", "share_of_atoms": 0.43, "formation_energy_eV_per_atom": -0.277, "structure_is_from": "Alexandria"}, {"formula": "Ni6Sn5", "space_group": "C2/c", "share_of_atoms": 0.118, "formation_energy_eV_per_atom": -0.226, "structure_is_from": "our own calculations"}], "energy_above_that_mixture_meV_per_atom": 3}, "notes_on_the_results": {"notes": ["Through its 3 Se, Ni shares corners with 6 Ni (Ni–Se–Ni 116 to 120°). That count leaves out Sn.", "The crystal lies 15 meV per atom above another structure of this formula, one built by analogy in space group Pbca. That structure has a formation energy of −0.363 eV per atom and 18.7 Å³ per atom, and is listed with 24 atoms in its primitive cell. On its own mesh of k-points, that structure's gap is zero in r²SCAN.", "No lower state came from starting with parallel spins.", "It has no gap, as the valence and conduction bands overlap, by at least 0.22 eV.", "With spin–orbit coupling it has no gap, as the valence and conduction bands overlap by at least 0.23 eV. Without it there is none, as they overlap by at least 0.22 eV. The two overlaps come from different k-points, so a change in them needn't all be the coupling's."]}, "run_times": {"relaxation_and_ground_state": ["The learned potential PET-OMat, first guess at the structure, which DFT may not use (12 atoms): 8 s on 4 vCPUs (Intel Xeon).", "r²SCAN single point, 5 runs (12 atoms): from 21 s (128 k-points, light settings) to 61 s (392 k-points) on 4 vCPUs (Intel Xeon), summing to 3.4 min.", "r²SCAN relaxation (12 atoms, 200 k-points, 5 steps): 23 s on 16 vCPUs (Intel Xeon).", "r²SCAN single point with band energies, 2 runs (12 atoms, 200 k-points): 45 s (bands at 184 k-points) and 73 s (bands at 559 k-points) on 16 vCPUs (Intel Xeon).", "r²SCAN single point with band energies, 2 runs (12 atoms, 200 k-points): 44 s (bands at 37 k-points) and 69 s (bands at 22 k-points) on 4 vCPUs (Intel Xeon).", "r²SCAN single point with density of states (12 atoms, 5×5×5 k-mesh, 10×10×10 k-mesh for the density of states): 25 s on 16 vCPUs (Intel Xeon).", "r²SCAN+SOC single point with density of states (12 atoms, 5×5×5 k-mesh, 10×10×10 k-mesh for the density of states): 1.8 min on 16 vCPUs (Intel Xeon).", "r²SCAN+SOC single point with band energies (12 atoms, 5×5×5 k-mesh, bands at 16 k-points): 63 s on 16 vCPUs (Intel Xeon).", "Together these used 1.9 vCPU-hours."]}}